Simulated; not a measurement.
{"material": "amorphous Ge₃₇Te₆₃", "family": "selector and phase-change alloys", "design": {"base": "Ge", "second": "Te", "second_percent": 63, "third": null, "third_percent": 0, "fourth": null, "fourth_percent": 0}, "nominal_atomic_percent": {"Ge": 37.0, "Te": 63.0}, "method": "One cell of this glass, which learned potentials quenched from the melt and DFT then relaxed. One cell's values scatter about the glass's. The melts were cooled under a load, which was chosen to bring six trial glasses near their measured densities. So fast a quench leaves more disorder than a real glass has, and the composition may really crystallise or unmix. VASP then calculated the cells in r²SCAN+rVV10 at one k-point, without spin. A cell counts as relaxed if no force is over 0.15 eV/Å. A learned potential proposes how the ions follow a strain or a field, and directions in which it slides are pinned. That can leave one cell's modulus a fifth too high. The moduli are Voigt's averages, an upper bound. Neighbours are counted within 0.4 Å of the sum of their covalent radii but not across four-membered rings, and their means are over the atoms. The mean bond length averages each kind of bond's median. The formation energy is from the elements' crystals and molecules, whose runs had their own cutoff and k-meshes, with no correction. The electrons' responses are plain r²SCAN's. The spectrum is of independent electrons on a finer mesh, with the empty bands raised by HSE06's shift. Tauc's line is fitted where α is 100,000 to 400,000 per cm. The index is at 1550 nm, from that spectrum alone. The index leaves out the defects' absorption, below the Tauc gap or under 0.25 eV in r²SCAN. A nearly gapless cell's index can be a fifth from the others'.", "check_against_measurements": {"summary": "Against measurements on chalcogenide films and glasses, this method's mean error, and its root-mean-square error in a change, were: density 3% low and 4% (32 cases, and 1 with no value); Young's modulus 14% low and 20% (32 cases); index 7% high and 11% (18 cases); dielectric constant κ 4% high and 24% (8 cases, and 2 with no value); Tauc gap 22% low and 29% (27 cases). Over amorphous materials of all sorts, they were 1% high and 2% for 50 bond lengths, and 1% high and 13% for 53 coordination numbers. Between like materials the Tauc gap did no better than predicting no change. There were too few cases to judge dielectric constant κ. No formation energy or thermal conductivity was compared.", "properties": {"density": {"bar": "met", "least_change_taken_as_resolved": "10%"}, "Young's modulus": {"bar": "missed, with an error in a change of 20%, against a bar of 13% and 44% for predicting no change", "least_change_taken_as_resolved": "22%"}, "refractive index": {"bar": "missed, with an error in a change of 11%, against a bar of 3.5% and 22% for predicting no change", "least_change_taken_as_resolved": "13%"}, "mean bond length": {"bar": "missed, with an error in a change of 2.7% among films, against a bar of 2% and 22% for predicting no change", "least_change_taken_as_resolved": "4%"}, "mean coordination number": {"bar": "missed, with an error in a change of 13% (15% among films), against a bar of 10% and 69% for predicting no change", "least_change_taken_as_resolved": "17%"}}, "failed": {"Tauc gap, between like materials": "an error in a change of 29%, against a bar of 9% and 24% for predicting no change"}}, "atoms_in_the_cell": {"Ge": 37, "Te": 63}, "density_g_per_cm3": 5.44, "youngs_modulus_gpa": 24.455, "mean_coordination": 2.76, "mean_bond_length_angstrom": 2.686, "formation_energy_ev_per_atom": 0.064, "bulk_modulus_gpa": 19.306, "shear_modulus_gpa": 9.487, "failures": [], "structure_from_the_learned_potential": {"cubic_cell_side_angstrom": 14.741, "positions_angstrom": {"Ge": [[14.492, 7.734, 3.777], [10.549, 7.447, 10.675], [14.115, 11.789, 12.232], [10.695, 9.735, 13.188], [8.977, 5.999, 13.173], [0.179, 3.12, 10.06], [1.484, 3.637, 3.486], [3.777, 1.062, 2.412], [11.889, 2.923, 8.124], [8.573, 5.546, 6.925], [11.709, 7.925, 6.554], [11.371, 13.723, 7.509], [10.612, 14.105, 5.068], [11.358, 0.561, 1.708], [2.942, 7.367, 11.235], [8.514, 1.457, 13.84], [7.365, 1.07, 4.758], [14.556, 0.596, 7.962], [3.743, 8.849, 3.268], [8.357, 3.943, 8.778], [2.166, 9.739, 11.176], [3.53, 12.21, 13.066], [0.101, 3.45, 13.754], [5.158, 7.763, 7.719], [0.625, 14.625, 4.036], [7.09, 13.739, 11.063], [7.454, 12.755, 7.177], [5.133, 13.58, 14.484], [2.1, 6.571, 6.201], [6.094, 2.161, 13.924], [5.692, 5.835, 4.511], [4.07, 12.635, 3.943], [4.089, 11.514, 8.753], [4.436, 9.69, 1.082], [11.3, 8.812, 2.477], [0.735, 1.363, 0.229], [10.72, 13.46, 12.779]], "Te": [[6.331, 0.778, 2.211], [5.786, 11.648, 2.07], [9.089, 14.156, 0.695], [14.287, 8.352, 6.283], [13.145, 1.191, 10.123], [12.155, 13.158, 3.146], [5.356, 7.276, 10.373], [13.122, 11.883, 6.529], [2.356, 10.613, 4.459], [7.907, 7.88, 7.681], [8.126, 7.224, 0.995], [9.573, 10.047, 0.952], [9.955, 1.715, 4.02], [11.123, 5.376, 6.391], [6.183, 0.096, 8.173], [12.777, 0.18, 13.849], [11.597, 7.089, 13.148], [10.328, 9.391, 4.862], [10.107, 4.815, 10.543], [9.411, 0.795, 11.483], [5.208, 11.25, 11.153], [3.535, 13.902, 7.89], [8.093, 13.104, 4.656], [5.03, 0.475, 12.092], [0.33, 4.5, 5.821], [1.948, 5.937, 9.202], [2.171, 9.815, 8.456], [0.308, 6.067, 14.085], [1.502, 13.287, 11.779], [14.012, 5.543, 9.716], [9.451, 1.762, 7.88], [8.528, 8.704, 11.743], [13.023, 1.402, 6.051], [3.124, 2.638, 0.471], [2.155, 6.775, 3.157], [1.781, 2.339, 8.117], [4.529, 4.91, 2.434], [7.329, 12.337, 13.511], [11.91, 8.924, 8.978], [6.021, 3.392, 9.787], [9.844, 3.551, 0.064], [6.33, 4.338, 12.377], [11.105, 6.328, 1.764], [7.186, 4.419, 1.128], [12.426, 3.088, 12.858], [5.92, 8.253, 14.23], [9.463, 11.986, 8.529], [12.207, 12.549, 10.637], [1.891, 2.855, 11.923], [13.762, 9.54, 2.103], [5.79, 10.762, 6.956], [2.362, 13.63, 1.99], [4.517, 5.142, 6.72], [0.439, 12.791, 8.135], [2.379, 10.209, 14.353], [14.23, 1.886, 2.589], [13.344, 5.418, 3.533], [14.376, 9.248, 11.813], [2.986, 6.186, 13.604], [6.074, 8.397, 4.332], [7.957, 4.652, 4.562], [13.223, 12.163, 14.651], [2.862, 1.625, 4.789]]}}, "structure_relaxed_by_dft": {"cubic_cell_side_angstrom": 14.849, "positions_angstrom": {"Ge": [[14.608, 7.811, 3.68], [10.683, 7.547, 10.66], [14.336, 11.893, 12.409], [10.76, 9.88, 13.288], [9.214, 6.203, 13.302], [0.123, 3.077, 10.077], [1.479, 3.659, 3.299], [4.009, 1.109, 2.289], [11.819, 2.81, 7.976], [8.653, 5.595, 7.142], [11.723, 8.228, 6.569], [11.239, 13.798, 7.682], [10.547, 14.1, 5.184], [11.296, 0.682, 1.882], [2.936, 7.08, 11.233], [8.705, 1.602, 14.041], [7.252, 0.903, 4.708], [14.483, 0.508, 7.879], [3.894, 8.916, 3.278], [8.475, 3.998, 9.017], [2.267, 9.427, 11.048], [3.412, 12.188, 13.353], [0.278, 3.227, 13.834], [5.152, 7.891, 7.658], [1.213, 0.134, 4.38], [7.457, 14.061, 10.909], [7.266, 12.912, 7.303], [5.369, 13.629, 14.244], [1.989, 6.588, 6.028], [6.209, 2.23, 13.948], [5.784, 5.919, 4.524], [4.414, 12.679, 4.071], [4.018, 11.783, 9.047], [4.462, 9.803, 1.052], [11.17, 8.992, 2.663], [0.946, 1.078, 0.211], [11.002, 13.671, 13.118]], "Te": [[6.553, 0.651, 2.072], [5.892, 11.802, 1.844], [9.187, 14.332, 0.654], [14.322, 8.468, 6.207], [13.082, 1.237, 10.04], [11.888, 13.154, 3.13], [5.386, 7.246, 10.328], [12.886, 11.785, 6.771], [2.543, 10.723, 4.497], [7.921, 7.958, 7.746], [8.229, 7.269, 0.979], [9.538, 10.105, 0.953], [9.85, 1.633, 4.191], [11.263, 5.652, 6.818], [5.782, 0.175, 7.988], [13.091, 0.288, 14.004], [11.826, 7.303, 13.15], [10.433, 9.977, 5.012], [10.315, 4.849, 10.711], [9.62, 0.797, 11.72], [4.735, 10.444, 11.735], [3.31, 13.836, 7.375], [8.014, 13.079, 4.786], [5.329, 0.66, 11.988], [0.238, 4.407, 5.67], [1.868, 5.877, 9.135], [2.181, 9.932, 8.499], [0.369, 5.81, 14.305], [1.659, 13.212, 11.691], [14.057, 5.518, 9.718], [9.317, 1.735, 8.032], [8.63, 8.755, 11.873], [12.941, 1.282, 5.941], [3.446, 2.615, 0.281], [2.249, 6.855, 3.074], [1.608, 2.253, 8.021], [4.698, 5.017, 2.389], [7.284, 12.259, 12.979], [11.871, 9.344, 8.958], [6.052, 3.719, 10.027], [10.085, 3.653, 0.137], [6.529, 4.541, 12.697], [10.606, 6.443, 2.611], [7.428, 4.457, 1.196], [12.693, 3.155, 12.879], [5.834, 8.571, 14.082], [9.284, 12.136, 8.698], [12.253, 12.455, 10.934], [1.942, 2.742, 11.848], [13.617, 9.509, 1.976], [5.703, 10.854, 7.206], [2.569, 13.745, 2.306], [4.431, 5.282, 6.68], [0.338, 12.822, 8.09], [2.173, 10.524, 0.067], [14.594, 1.659, 2.616], [13.472, 5.454, 3.391], [14.739, 9.336, 12.134], [2.991, 6.317, 13.766], [6.204, 8.5, 4.447], [7.872, 4.469, 4.919], [13.749, 12.426, 0.032], [3.326, 2.024, 4.639]]}}, "run_times": ["melt and quench on a learned NEP in LAMMPS, and an anneal on PET-MAD-S 1.6, 6 runs (100 atoms): 1,169 to 1,877 s each on 4 vCPUs (AMD EPYC).", "r²SCAN+rVV10 relaxation in VASP, 6 runs (100 atoms): 411 to 1,979 s each on 16 vCPUs (AMD EPYC, Intel Xeon).", "r²SCAN response to a field in VASP, 3 runs (100 atoms): 2,071 to 3,984 s each on 16 vCPUs (AMD EPYC, Intel Xeon).", "r²SCAN+rVV10 force constants in VASP, 3 runs (100 atoms): 583 to 818 s each on 16 vCPUs (AMD EPYC).", "r²SCAN+rVV10 elastic constants in VASP, 6 runs (100 atoms): 784 to 2,289 s each on 16 vCPUs (AMD EPYC, Intel Xeon).", "HSE06 levels in VASP, 4 runs (100 atoms): 196 to 401 s each on 16 vCPUs (AMD EPYC, Intel Xeon).", "r²SCAN optical spectrum in VASP, 4 runs (100 atoms): 448 to 882 s each on 16 vCPUs (AMD EPYC, Intel Xeon).", "r²SCAN response to a field in VASP, with no result: 59 s on 16 vCPUs (Intel Xeon)."]}